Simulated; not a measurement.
{"formula": "AgFe(SeO4)2", "space_group": "C2/m", "property": "orbital make-up of the electronic states", "method": {"name": "r²SCAN+U (U = 2.5 eV on Fe), with Löwdin's projections of the states", "program": "our DFT code", "known_error": "In our tests on eleven compounds of Cr to Ni, VASP's U, which acts on other orbitals than our DFT code's, gave the d states 1 to 9 points more of the valence edge, in one made the lowest empty state another band's, and moved the d states' centre up by up to 0.4 eV and the anion's p down by up to 0.6 in the five where those were compared, while another choice of orbitals often changes a share by 10 to 60% of itself."}, "notes": ["Our DFT code projects the states on free atoms' orbitals, made orthogonal by Löwdin's method, and our own script averages over energy, so counts and shares are approximate.", "A shell's centre is the mean energy of the middle 80% of its filled states, over all its element's atoms, and its marks are the means around their 10% and 90% points. Its count includes its share of the bonds, so a formally empty shell has one too.", "What a shell has below the lowest energy that is counted, as in the 2s bands of N, O and F, is left out, so its count can be short.", "Energies are from the valence-band top, and states are counted down to −12 eV. A shell may have gaps between its marks, so its centre is a mean and needn't be a level. Weight in a distant band can pull a mark far out, and the centre too.", "The U lowers the filled states of the shell that it acts on and raises the empty ones, so these figures depend on its size.", "The shares of the highest filled and the lowest empty state are means over any states that are degenerate with them. Those within 0.3 eV can differ, since a flatter band nearby can outweigh that state.", "The rest of the states lies in shells that aren't named, such as most elements' outer s, or in no orbital, as between the atoms. Most metals' empty p shells aren't projected on, so their neighbours' counts and shares take in part of that weight.", "These states are calculated without spin–orbit coupling, which would split Se 4p.", "The remaining notes are on the crystal's structure and ground state.", "In our tests on oxides, the gap in r²SCAN with a U missed measured ones by 0.5 eV on average, and was about as often too wide as too narrow.", "r²SCAN+U can choose the wrong magnetic order, or give one to a crystal that really has none."], "structure": {"cell": {"a": 8.275, "b": 5.476, "c": 7.268, "beta": 88.72}, "sites": [["Ag", "2a", 0, 0, 0], ["Fe", "2c", 0, 0, 0.5], ["Se", "4i", 0.3614, 0, 0.2785], ["O", "4i", 0.2358, 0, 0.4581], ["O", "4i", 0.28, 0, 0.0791], ["O", "8j", 0.0206, 0.2546, 0.7022]], "relaxed_in": "r²SCAN+U (U = 2.5 eV on Fe)", "starting_structure": "a calculated one, made by putting other elements into a structure from the Materials Project or the Crystallography Open Database and relaxing it with the learned potential PET-OMat"}, "values": {"filled_shells": {"Ag 4d": {"electrons_per_atom": 9.9, "centre_eV": -0.93, "lower_mark_eV": -2.6, "upper_mark_eV": -0.2}, "Fe 3d": {"electrons_per_atom": 5.6, "centre_eV": -6.94, "lower_mark_eV": -8.7, "upper_mark_eV": -3.1}, "Se 4p": {"electrons_per_atom": 1.4, "centre_eV": -6.72, "lower_mark_eV": -8.2, "upper_mark_eV": -3.9}, "O 2p": {"electrons_per_atom": 4.9, "centre_eV": -3.75, "lower_mark_eV": -7.8, "upper_mark_eV": -1.7}}, "shares_within_0.3_eV_of_the_valence_band_top_percent": {"Ag 4d": 71, "O 2p": 23, "Fe 3d": 1, "Se 4p": 1, "the rest": 3}, "shares_within_0.3_eV_of_the_conduction_band_bottom_percent": {"Fe 3d": 89, "O 2p": 8, "Se 4p": 1, "the rest": 2}, "shares_of_the_highest_filled_state_percent": {"Ag 4d": 70, "O 2p": 27, "Se 4p": 1, "the rest": 3}, "shares_of_the_lowest_empty_state_percent": {"Fe 3d": 86, "O 2p": 7, "Se 4p": 1, "the rest": 6}}, "ground_state": {"method": "r²SCAN+U", "program": "our DFT code", "energy_above_hull_meV_per_atom": 0, "magnetic_order": "antiferromagnetic"}, "run_times": {"this_property": ["Our DFT code, r²SCAN+U single point with density of states (24 atoms, 60 k-points, 528-point k-mesh for the density of states, spin-polarised): 2.5 min on 16 vCPUs (AMD EPYC)."]}}